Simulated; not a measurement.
{"material": "Hf0.5Zr0.5O2 with Ca on 3.12% of the cation sites and compensating vacancies on 1.56% of the O sites, as a (001) film at +3% biaxial strain", "wanted": "its permittivity, stiffness and piezoelectric constants", "series": ["Hf0.5Zr0.5O2 with 1 X on cation sites and 1 anion vacancy, in a cell of 32 formula units, as a (001) film at +3% strain: the element X changes", "Hf0.5Zr0.5O2 with 1 Ca on cation sites and 1 anion vacancy, in a cell of 32 formula units, as a (001) film: the strain changes", "Fluorite oxides with 1 Ca on cation sites and 1 anion vacancy, in a cell of 32 formula units, as a (001) film at +3% strain: the host changes"], "method": "Plane-wave PAW DFT in our DFT code, at 0 K, in a neutral periodic cell of 32 formula units, Zr16Hf15CaO63, with a smooth cutoff centred at 570 eV (510 in HSE06). Structures were searched with the learned potential PET-MAD, and relaxed on the forces of r²SCAN+rVV10. The cations are in one fixed quasi-random arrangement. Vacancies and guest anions are on the lowest sites that a search of each stress-free phase found. The search for the tetragonal phase leans against forms in which Hf and Zr lose their eighth bond, so such a form can lie lower. The film is a bulk cell with no surfaces, whose plane is held at this strain from the same composition's stress-free polar phase (positive is tensile). It can stretch and shear out of that plane. The other phases are clamped to that plane, each in the lowest of the orientations that fit it best. One that wasn't found may last in an orientation that fits less well. Values in r²SCAN, PBEsol and LDA are each relaxed again in that functional, on its own lattice. Gaps are between the last filled and the first empty level on four k-points that include Γ, after a search for lower electronic states, and HSE06's are on the r²SCAN+rVV10 structures. Optical permittivities and Born charges are by perturbation theory, on k-points that our DFT code refines. The ions' harmonic response, the stiffness and the Berry phases are by finite differences on the k-point (¼, ¼, ¼).", "definitions": "Permittivities are relative and at fixed strain, stiffnesses are at fixed field, and piezoelectric constants are the proper ones. All are those of one domain, with no part from moving walls, hopping defects or a change of phase. Axes 1, 2 and 3 are x, y and z, which lie along or near each cell's a, b and c. In the polar phase a is the long axis, and c points along the polarisation as counted from the fluorite structure. The tetragonal phase has a cell like the fluorite's, and its fourfold axis is that of its largest shift, which is usually a. d33f is along the normal of the film, with the plane across it clamped. A mean is a third of the trace. Stiffnesses are the slopes of the stress in the strained state, and C13 is that of σ3. The effective polar frequency is that at which one vibration with all the Born charges' strength would give the ions' part of the permittivity. The shifts are means along axis 3, for a field or a strain along it, and linearity is tested only there. Coordinations are Hoppe's effective ones.", "known_errors": ["Mean errors of r²SCAN+rVV10 against measurements at room temperature, with marks that were set beforehand: monoclinic and polar fluorites' static permittivity, 17% on 4 values (mark 25%); bulk yttria-stabilised zirconia's static permittivity, 21% on 4 values (mark 20%) and 44% on 1 change with doping, which misses; doped tetragonal and cubic films' static permittivity, 41% on 6 values (mark 25%), which misses; yttria-stabilised zirconia's optical permittivity, 9% on 1 value (mark 10%).", "For HfO2 and its alloys alone, the sizes were off by these amounts: static permittivity −31 to +145% (8 values).", "For ZrO2 and its alloys alone, the sizes were off by these amounts: static permittivity −11 to +27% (6 values); optical permittivity +9% (1 value).", "Laboratories differ by up to about half on these permittivities. Stiffnesses, piezoelectric constants, strained films and uncompensated vacancies weren't checked against measurements.", "Against denser k-meshes, in one or two doped cells, the semilocal permittivities, stiffnesses and e33 moved by 0.2% at most, and the shears' e by under 2%, but the one k-point splits tetragonal HfO2's two equal principal values by up to 6%.", "In 16 polar cells VASP, along our DFT code's patterns of shifts, differed on average by 2.9% in the ions' part of ε33, 3.7% in e33 and 0.6% in C33.", "In 3 doped hafnias, the standard deviation between two or three quasi-random arrangements was 0 to 2% in the monoclinic phase's mean static permittivity, 1 to 5% in the polar one's, 18 to 39% in the tetragonal one's and 7 to 43% in e33.", "In 5 doped zirconias, the standard deviation between two or three quasi-random arrangements was 0 to 1% in the monoclinic phase's mean static permittivity, 1 to 10% in the polar one's, 2 to 7% in the tetragonal one's and 3 to 32% in e33."], "phases": {"polar orthorhombic (Pca2₁)": {"mean_static_permittivity": {"r²SCAN+rVV10": 27.3, "PBEsol": 29.0, "LDA": 26.4}, "static_permittivity_normal_to_the_film": {"r²SCAN+rVV10": 28.7, "PBEsol": 29.9, "LDA": 26.7}, "static_permittivity_11_22_33": {"r²SCAN+rVV10": [21.5, 31.6, 28.7], "PBEsol": [23.0, 34.0, 29.9], "LDA": [22.2, 30.2, 26.7]}, "mean_optical_permittivity": {"r²SCAN+rVV10": 4.81, "PBEsol": 5.24, "LDA": 5.26}, "e33_C_per_m2": {"r²SCAN+rVV10": -2.45, "PBEsol": -2.39, "LDA": -2.32}, "e31_C_per_m2": {"r²SCAN+rVV10": -3.93, "PBEsol": -3.9, "LDA": -2.79}, "e32_C_per_m2": {"r²SCAN+rVV10": -2.39, "PBEsol": -2.38, "LDA": -1.99}, "e15_C_per_m2": {"r²SCAN+rVV10": -0.74, "PBEsol": -0.77, "LDA": -0.57}, "e24_C_per_m2": {"r²SCAN+rVV10": 0.29, "PBEsol": 0.31, "LDA": 0.44}, "d33f_pm_per_V": {"r²SCAN+rVV10": -7.76, "PBEsol": -7.95, "LDA": -7.11}, "C11_C22_C33_GPa": {"r²SCAN+rVV10": [147, 333, 328], "PBEsol": [145, 318, 314], "LDA": [242, 348, 329]}, "C23_C13_C12_GPa": {"r²SCAN+rVV10": [94, 41, 22], "PBEsol": [92, 43, 24], "LDA": [106, 78, 67]}, "C44_C55_C66_GPa": {"r²SCAN+rVV10": [77, 47, 84], "PBEsol": [72, 42, 79], "LDA": [79, 64, 94]}, "gap_eV": {"r²SCAN+rVV10": 3.87, "PBEsol": 3.51, "LDA": 3.39, "HSE06": 5.02}, "lattice_constants_A": {"r²SCAN+rVV10": [5.411, 5.196, 5.001], "PBEsol": [5.402, 5.19, 4.991], "LDA": [5.355, 5.151, 4.939]}, "no_value": {"r²SCAN": "It relaxed to a structure nearer to the monoclinic phase. It ended 0.09 Å rms from the pure monoclinic phase, with 0 atoms over 0.7 Å from its sites, and 11% of the way to the tetragonal phase."}, "what_explains_them_in_r²SCAN+rVV10": {"angles_deg": [89.9, 89.9, 90.0], "volume_per_cation_site_A3": 35.15, "density_g_per_cm3": 7.655, "by_element": {"Ca": {"coordination": 5.9, "bond_A": 2.333, "bader_charge_e": 1.59, "mean_born_charge_e": 2.52, "shift_against_O_pm_per_MV_per_cm": 1.11, "shift_against_O_pm_per_percent_of_strain": -2.65}, "Hf": {"coordination": 6.4, "bond_A": 2.138, "bader_charge_e": 2.73, "mean_born_charge_e": 5.22, "shift_against_O_pm_per_MV_per_cm": 1.04, "shift_against_O_pm_per_percent_of_strain": -1.66}, "Zr": {"coordination": 6.4, "bond_A": 2.155, "bader_charge_e": 2.69, "mean_born_charge_e": 5.29, "shift_against_O_pm_per_MV_per_cm": 1.08, "shift_against_O_pm_per_percent_of_strain": -1.57}, "O": {"coordination": 3.2, "bond_A": 2.15, "bader_charge_e": -1.36, "mean_born_charge_e": -2.63}}, "mean_stress_in_the_plane_GPa": 11.0, "anions'_mean_polar_shift_A": 0.234, "vacancies'_and_guest_anions'_sites": [{"what": "anion vacancy", "bonded_sites": ["Ca", "Hf", "Zr"], "nearest_dopant_A": 2.1}], "effective_polar_frequency_per_cm": 269, "ions'_part_of_the_permittivity_33": {"linear": 23.9, "between fields of ±1 MV/cm": 24.0}, "with_the_ions_clamped": {"e33_C_per_m2": 0.52, "C33_GPa": 400}, "ions'_part_of_e33_C_per_m2": {"linear": -2.97, "between strains of ±0.5%": -2.98}}}, "tetragonal (P4₂/nmc)": {"not_found": "It relaxed to a structure nearer to the monoclinic phase. It ended 0.09 Å rms from the pure monoclinic phase, with 0 atoms over 0.7 Å from its sites, and 9% of the way to the tetragonal phase."}, "monoclinic (P2₁/c)": {"orientation": "It has its long axis (when stress-free) in the film's plane and its twofold axis in the film's plane.", "mean_static_permittivity": {"r²SCAN+rVV10": 18.7, "r²SCAN": 19.3, "PBEsol": 19.7, "LDA": 18.5}, "static_permittivity_normal_to_the_film": {"r²SCAN+rVV10": 20.5, "r²SCAN": 20.9, "PBEsol": 21.5, "LDA": 20.4}, "static_permittivity's_principal_values": {"r²SCAN+rVV10": [16.0, 19.7, 20.6], "r²SCAN": [16.5, 20.3, 21.0], "PBEsol": [16.8, 20.6, 21.6], "LDA": [15.8, 19.4, 20.5]}, "mean_optical_permittivity": {"r²SCAN+rVV10": 4.65, "r²SCAN": 4.63, "PBEsol": 5.04, "LDA": 5.05}, "gap_eV": {"r²SCAN+rVV10": 4.23, "r²SCAN": 4.3, "PBEsol": 3.77, "LDA": 3.73, "HSE06": 5.36}, "lattice_constants_A": {"r²SCAN+rVV10": [5.411, 5.196, 5.105], "r²SCAN": [5.427, 5.207, 5.119], "PBEsol": [5.402, 5.19, 5.101], "LDA": [5.355, 5.151, 5.061]}, "what_explains_them_in_r²SCAN+rVV10": {"angles_deg": [90.0, 99.6, 90.0], "volume_per_cation_site_A3": 35.38, "density_g_per_cm3": 7.605, "by_element": {"Ca": {"coordination": 5.9, "bond_A": 2.282, "bader_charge_e": 1.57, "mean_born_charge_e": 2.53, "shift_against_O_pm_per_MV_per_cm": 0.57}, "Hf": {"coordination": 6.6, "bond_A": 2.128, "bader_charge_e": 2.72, "mean_born_charge_e": 5.14, "shift_against_O_pm_per_MV_per_cm": 0.61}, "Zr": {"coordination": 6.6, "bond_A": 2.143, "bader_charge_e": 2.68, "mean_born_charge_e": 5.21, "shift_against_O_pm_per_MV_per_cm": 0.63}, "O": {"coordination": 3.4, "bond_A": 2.14, "bader_charge_e": -1.35, "mean_born_charge_e": -2.59}}, "mean_stress_in_the_plane_GPa": 3.6, "vacancies'_and_guest_anions'_sites": [{"what": "anion vacancy", "bonded_sites": ["Ca", "Hf", "Zr"], "nearest_dopant_A": 2.1}], "effective_polar_frequency_per_cm": 337, "ions'_part_of_the_permittivity_33": {"linear": 15.7, "between fields of ±1 MV/cm": 15.7}}}}, "changes": {"from": "Hf0.5Zr0.5O2 with Ca on 3.12% of the cation sites and compensating vacancies on 1.56% of the O sites, as a (001) film at 0% biaxial strain", "the polar phase's static permittivity normal to the film": {"r²SCAN+rVV10": 4.0, "PBEsol": 4.3, "LDA": 2.5, "methods_agree_on_the_sign": "yes"}, "the polar phase's e33, in C/m²": {"r²SCAN+rVV10": -1.07, "PBEsol": -1.11, "LDA": -0.84, "methods_agree_on_the_sign": "yes"}, "the polar phase's d33 with its plane clamped, in pm/V": {"r²SCAN+rVV10": -4.17, "PBEsol": -4.47, "LDA": -3.25, "methods_agree_on_the_sign": "yes"}}, "r²SCAN+rVV10_structure_of_the_polar_phase": {"cell_A": [[10.821, 0.0, 0.0], [0.0, 10.393, 0.0], [0.022, 0.019, 10.001]], "fractional_positions": {"Ca": "0.9869 0.9895 0.9955", "Hf": "0.9843 0.9925 0.4992; 0.0142 0.7569 0.2474; 0.9804 0.4998 0.5034; 0.0150 0.2573 0.7480; 0.7337 0.7586 0.4993; 0.7301 0.2533 0.4991; 0.5186 0.7563 0.7502; 0.5148 0.7568 0.2506; 0.4884 0.4968 0.9977; 0.4842 0.4944 0.4972; 0.5160 0.2574 0.7494; 0.2631 0.9892 0.2534; 0.2349 0.7550 0.9993; 0.2322 0.7562 0.4990; 0.2526 0.2612 0.9905", "Zr": "0.0144 0.7587 0.7517; 0.9838 0.4916 0.9953; 0.0089 0.2681 0.2707; 0.7686 0.9943 0.7498; 0.7659 0.9920 0.2486; 0.7378 0.7589 0.0027; 0.7629 0.4922 0.7508; 0.7636 0.4949 0.2484; 0.7339 0.2534 0.9992; 0.4850 0.9903 0.0008; 0.4833 0.9903 0.5025; 0.5134 0.2555 0.2507; 0.2618 0.9873 0.7567; 0.2662 0.4959 0.7455; 0.2641 0.4925 0.2473; 0.2370 0.2529 0.5000", "O": "0.8574 0.8542 0.8700; 0.8925 0.8610 0.6238; 0.8583 0.8632 0.3793; 0.8800 0.8432 0.1311; 0.9319 0.5914 0.8233; 0.8179 0.5962 0.5742; 0.9303 0.5945 0.3267; 0.8160 0.5872 0.0712; 0.8581 0.3596 0.8769; 0.8935 0.3633 0.6271; 0.8577 0.3596 0.3789; 0.8986 0.3580 0.1281; 0.9218 0.1022 0.8095; 0.8159 0.0916 0.5651; 0.9350 0.0929 0.3199; 0.8168 0.1002 0.0816; 0.6085 0.8894 0.8772; 0.6410 0.8861 0.6268; 0.6064 0.8860 0.3779; 0.6373 0.8903 0.1274; 0.6801 0.6544 0.8251; 0.5687 0.6539 0.5744; 0.6808 0.6564 0.3247; 0.5682 0.6552 0.0778; 0.6078 0.3903 0.8752; 0.6425 0.3858 0.6262; 0.6071 0.3887 0.3770; 0.6435 0.3867 0.1264; 0.6746 0.1546 0.8253; 0.5669 0.1538 0.5764; 0.6782 0.1550 0.3263; 0.5631 0.1543 0.0762; 0.3627 0.8575 0.8792; 0.3901 0.8588 0.6296; 0.3575 0.8577 0.3786; 0.3911 0.8604 0.1291; 0.4331 0.5956 0.8247; 0.3195 0.5945 0.5717; 0.4305 0.5922 0.3219; 0.3176 0.5884 0.0714; 0.3648 0.3619 0.8688; 0.3956 0.3601 0.6208; 0.3565 0.3598 0.3712; 0.3961 0.3609 0.1195; 0.4229 0.1002 0.8318; 0.3160 0.0933 0.5809; 0.4266 0.0929 0.3280; 0.3044 0.0938 0.0799; 0.1211 0.8769 0.8722; 0.1397 0.8906 0.6234; 0.1068 0.8867 0.3768; 0.1459 0.8785 0.1321; 0.1810 0.6487 0.8281; 0.0709 0.6539 0.5775; 0.1820 0.6536 0.3267; 0.0715 0.6455 0.0803; 0.1129 0.3847 0.8810; 0.1459 0.3835 0.6293; 0.1070 0.3963 0.3820; 0.1452 0.3521 0.1319; 0.1689 0.1466 0.8450; 0.0670 0.1567 0.5739; 0.1748 0.1519 0.3247"}}, "run_times": ["one phase's search with PET-MAD, and its r²SCAN+rVV10 relaxations in our DFT code, 3 runs (95 atoms): 472 to 673 s each on 4 vCPUs (AMD EPYC).", "one phase's search with PET-MAD, and its r²SCAN+rVV10 relaxations in our DFT code, 3 runs (95 atoms): 590 to 1,316 s each on 8 vCPUs (AMD EPYC).", "one phase's r²SCAN+rVV10 relaxations in our DFT code as a clamped film, with starts and steps from PET-MAD, 3 runs (95 atoms): 202 to 324 s each on 8 vCPUs (AMD EPYC).", "r²SCAN+rVV10 relaxations and responses to fields and strains, for 2 phases, in our DFT code (95 atoms): 2,774 s on 16 vCPUs (AMD EPYC).", "the phases relaxed again in r²SCAN, in our DFT code, with steps from PET-MAD (95 atoms): 315 s on 8 vCPUs (AMD EPYC).", "r²SCAN relaxations and responses to fields and strains, for 1 phase, in our DFT code (95 atoms): 585 s on 16 vCPUs (AMD EPYC).", "the phases relaxed again in PBEsol, in our DFT code, with steps from PET-MAD (95 atoms): 212 s on 8 vCPUs (AMD EPYC).", "PBEsol relaxations and responses to fields and strains, for 2 phases, in our DFT code (95 atoms): 1,617 s on 16 vCPUs (AMD EPYC).", "the phases relaxed again in LDA, in our DFT code, with steps from PET-MAD (95 atoms): 234 s on 8 vCPUs (AMD EPYC).", "LDA relaxations and responses to fields and strains, for 2 phases, in our DFT code (95 atoms): 1,094 s on 16 vCPUs (AMD EPYC).", "HSE06 single points in our DFT code, with a search for lower electronic states (95 atoms): 20 s on one H200."]}